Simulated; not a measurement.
{"formula": "Ta4VRu3", "space_group": "Pmmm", "property": "orbital make-up of the electronic states", "method": {"name": "r²SCAN, with Löwdin's projections of the states", "program": "our DFT code", "known_error": "In our tests on 61 crystals, our DFT code and VASP agreed within 0.05 eV on a centre and 1 point on a share nine times in ten, but another choice of orbitals often changes a share by 10 to 60% of itself, and typically moves a centre by 0.1 eV, or by 0.3 for an early metal's d and 0.7 for a metal's p."}, "notes": ["Our DFT code projects the states on free atoms' orbitals, made orthogonal by Löwdin's method, and our own script averages over energy, so counts and shares are approximate.", "A shell's centre is the mean energy of the middle 80% of its filled states, over all its element's atoms, and its marks are the means around their 10% and 90% points. Its count includes its share of the bonds, so a formally empty shell has one too.", "Energies are from the Fermi level, and states are counted down to −12 eV, or −17 for Ta 5d and V 3d. A shell may have gaps between its marks, so its centre is a mean and needn't be a level. Weight in a distant band can pull a mark far out, and the centre too.", "Densities of states are of both spins, and are converged to about 5%, except beside narrow peaks and in dips. Those at the Fermi level are averaged over about 0.1 eV, so beside a steep edge they take in its tail.", "The rest of the states lies in shells that aren't named, such as most elements' outer s, or in no orbital, as between the atoms. Most metals' empty p shells aren't projected on, so their neighbours' counts and shares take in part of that weight.", "These states are calculated without spin–orbit coupling, which would split Ta 5d."], "values": {"filled_shells": {"Ta 5d": {"electrons_per_atom": 3.8, "centre_eV": -3.27, "lower_mark_eV": -5.5, "upper_mark_eV": -0.9}, "V 3d": {"electrons_per_atom": 4.1, "centre_eV": -1.56, "lower_mark_eV": -3.8, "upper_mark_eV": -0.5}, "Ru 4d": {"electrons_per_atom": 7.3, "centre_eV": -3.75, "lower_mark_eV": -5.5, "upper_mark_eV": -2.0}}, "states_at_the_fermi_level_per_eV_per_atom": 0.5, "mean_states_per_eV_per_atom_in_ranges_from_the_fermi_level": {"−1.5 to 0 eV": 0.64, "−0.3 to 0 eV": 0.38, "0 to 0.3 eV": 0.8, "0 to 1.5 eV": 1.25}, "shares_at_the_fermi_level_percent": {"Ta 5d": 41, "Ru 4d": 38, "V 3d": 12, "the rest": 8}, "states_at_the_fermi_level_per_eV_per_atom_of_its_element": {"Ta 5d": 0.41, "V 3d": 0.5, "Ru 4d": 0.52}}, "structure": {"cell": {"a": 3.147, "b": 4.461, "c": 8.887}, "sites": [["Ta", "1a", 0, 0, 0], ["Ta", "1c", 0, 0, 0.5], ["Ta", "2r", 0, 0.5, 0.2418], ["V", "1f", 0.5, 0.5, 0], ["Ru", "1h", 0.5, 0.5, 0.5], ["Ru", "2s", 0.5, 0, 0.2544]], "relaxed_in": "r²SCAN", "starting_structure": "a calculated one from the Alexandria database"}, "ground_state": {"method": "r²SCAN", "program": "our DFT code", "energy_above_hull_meV_per_atom": 19, "magnetic_order": "none"}, "notes_on_the_results": {"notes": ["Within 1.5 eV of the Fermi level the density of states, per eV and atom and averaged over about 0.1 eV, is highest (1.59) at +0.45 eV. Within 1.5 eV of the Fermi level it is lowest (0.35) at −0.15 eV.", "The remaining notes are on the crystal's structure and ground state.", "Another structure of this formula, one built by analogy with a form of Ta₄NbRu₃, in space group P4/mmm, lies 14 meV per atom below the crystal."]}, "run_times": {"this_property": ["Our DFT code, r²SCAN single point with density of states (8 atoms, 352 k-points, 2,520-point k-mesh for the density of states): 22 s on 16 vCPUs (AMD EPYC)."]}}